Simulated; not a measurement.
{"step": "CH3OH* + I* → CH3O* + HI*", "covered_by": "I*, 6 in the cell, or 5.3 a nm²", "face": "Mo(110)", "about": "Part of a network of reactions for the thermal atomic layer deposition of Mo on itself. The slab was cut from the crystal at rev-vdW-DF2's lattice (a = 3.149 Å), and is 6.7 Å thick, with its lowest 50% of atoms held. In rev-vdW-DF2's tests of this slab with Cl, CO and an adatom, a finer k-mesh than the energies' moved an energy of adsorption by up to 0.03 eV (1.5%), a wider cell (where the site was the same) by 0.02 eV (0.8%), and more held layers by 0.02 eV (0.9%), where the percentages are of those energies' mean size. ", "method": "Plane-wave PAW DFT in our DFT code. rev-vdW-DF2 made the structures and vibrations, from starts that learned potentials proposed, and r²SCAN+rVV10, optB88-vdW and RPBE are single points on those structures. optB88-vdW is close kin to rev-vdW-DF2, so their agreement shows little. RPBE has no dispersion, so it binds large fragments too weakly, to the slab and to each other. A star marks what is adsorbed. Energies are electronic, with no zero-point energy unless they say so. PET-MAD ran with D3 dispersion. The slab is Mo64, with its lowest 32 atoms held, in a cell of 1.12 nm² by 25 Å, with a dipole correction. Its k-mesh is 2×2 shifted for structures and 3×3 for energies, which are extrapolated from a Gaussian smearing of 0.2 eV. Each energy had a search for lower electronic states. rev-vdW-DF2's also tested for a magnet, and the other methods have spin only where it found one. In a bond or a structure the slab's atoms are marked (s) and the layer's (l), and z is from the slab's highest atom under the layer alone. Atoms count as bonded within 1.22 times the sum of their covalent radii plus 0.1 Å, and hollows of different stacking aren't told apart. Wavenumbers are with the slab held still, so by the reduced mass the stretch of a bond to one of its atoms is too low, by up to about half where that atom is much the lighter. The layer is held still too, so the stretch of a heavy atom's bond to one of its light atoms can be several times too low. The layer's copies are spectators, and whatever the equation names is added to them. Every structure has that same count, which stay whole on the slab but are arranged anew, and its energy is taken against the layer alone, as its own search arranged it, which needn't be the lowest way. What is added can squeeze the spectators into the rest of a small cell, which can cost more than on a wide face at this coverage. Only a metal atom that is added, bare or in a complex, may bond to spectators, and not if one of its ligands is their like. Any other bond to one counts as another species, and so as another step. Whether such a layer would form, or last at a process's temperature, isn't tested here. Each reactant and product is at its lowest found, in a cell of its own with the whole layer.", "the_layer_alone_in_rev-vdW-DF2": {"copies_by_their_bonds": {"I to 3 Mo": 6}}, "search": "The learned potential PET-MAD began 18 scans and 40 guesses with the bonds half made, tried tops in 112 further arrangements of the spectators, and refined the lowest. DFT tried 2 of its lowest paths, and a lower one may exist. Moves between sites, of the spectators too, are taken to be faster than the step.", "known_errors": ["Against 15 barriers of small molecules on Ru, Rh, Ir and NiAl, derived from measurements (three are those of functionals that match molecular beams, one of them RPBE), the mean absolute error was 0.41 eV (46% of the mean size) in rev-vdW-DF2, 0.50 (55%) in r²SCAN+rVV10, 0.35 (39%) in optB88-vdW and 0.16 (18%) in RPBE. On average rev-vdW-DF2 put the 7 from the gas 0.56 eV (77%) too low, the 5 splittings on the surface 0.29 eV (31%) too low and the 3 recombinations 0.28 eV (22%) too high. In rev-vdW-DF2, 29 differences between them of over 0.2 eV (0.87 on average) were 58% off, and 86% had the right sign. So rev-vdW-DF2 missed our pass mark (0.2 eV and 25%, with differences under 50% off and 85% right in sign). RPBE met it. Trends between faces are barely tested. No measured case had a halogen, a precursor or a large ligand, or was on Mo or a silicide.", "That check is of clean faces. Among spectators only two values were checked, water's binding among O on Ru and CO's barrier to burning among O on Rh (with 0.44 of a layer, against the measured 0.5), and the mean absolute error was 0.18 eV (20% of the mean size) in rev-vdW-DF2, 0.33 (37%) in r²SCAN+rVV10, 0.18 (21%) in optB88-vdW and 0.27 (30%) in RPBE. These are too few for a pass.", "A lower arrangement may exist. A fragment that is no step's reactant has seldom had such a start.", "Of 161 random states and tops on covered faces, a search twice as long from another seed found one lower by over 0.1 eV for 29 (18%), by 1.12 eV at most, and only a higher one for 25. It found one for 1 of the 2 that had none.", "In 14 random cases with no spin in the narrower cells, VASP's r²SCAN+rVV10 gave the saddles' heights over their two ends within 0.008 eV of this program's on average (1.0% of their mean size), and 0.04 eV at worst."], "outcome": "The top is a saddle that was converged on DFT's forces, with a negative curvature along its mode. DFT relaxations from its two sides gave the structures before and after it. Those could stop at 0.05 eV/Å, so either may be a shelf and no true minimum.", "top_above_the_reactants_eV": {"covered": {"rev-vdW-DF2": 1.37, "r²SCAN+rVV10": 1.56, "optB88-vdW": 1.31, "RPBE": 1.62, "range": "0.31 eV, 21% of their mean size (0.25 eV without RPBE)"}, "clean": {"rev-vdW-DF2": 1.26, "r²SCAN+rVV10": 1.37, "optB88-vdW": 1.24, "RPBE": 1.52}}, "top_above_the_products_eV": {"covered": {"rev-vdW-DF2": 0.72, "r²SCAN+rVV10": 0.81, "optB88-vdW": 0.71, "RPBE": 0.78, "range": "0.10 eV, 13% of their mean size (0.10 eV without RPBE)"}, "clean": {"rev-vdW-DF2": 0.39, "r²SCAN+rVV10": 0.4, "optB88-vdW": 0.39, "RPBE": 0.44}}, "reaction_energy_eV": {"covered": {"rev-vdW-DF2": 0.65, "r²SCAN+rVV10": 0.75, "optB88-vdW": 0.61, "RPBE": 0.84, "range": "0.23 eV, 32% of their mean size (0.14 eV without RPBE)", "signs": "agree"}, "clean": {"rev-vdW-DF2": 0.87, "r²SCAN+rVV10": 0.97, "optB88-vdW": 0.85, "RPBE": 1.08}}, "rise_of_the_top_from_the_clean_face_eV": {"rev-vdW-DF2": 1.14, "r²SCAN+rVV10": 1.23, "optB88-vdW": 1.13, "RPBE": 1.63, "range": "0.50 eV, 39% of their mean size (0.10 eV without RPBE)", "signs": "agree"}, "rates": {"about": "By transition-state theory, at kT/h over the highest in free energy of the top and the two sides, with no tunnelling, diffusion or count of equivalent paths. Where two fragments meet, a constant is per site, and is to be multiplied by both coverages. The adsorbate's atoms vibrate harmonically on a rigid slab, with imaginary modes and those under 50 cm⁻¹ raised to that, which understates the entropy of what is loosely bound. They leave out the layer's own vibrations and the entropy of its arrangements.", "°C": [200, 300, 400], "forward": {"rev-vdW-DF2_zero_point_change_to_the_top_eV": -0.15, "rev-vdW-DF2_prefactor_over_the_top_at_300_°C_per_s": "2.4e+12", "log10_rate_constant_per_s": {"rev-vdW-DF2": [-0.6, 1.7, 3.3], "r²SCAN+rVV10": [-2.7, 0.0, 1.9], "optB88-vdW": [0.0, 2.2, 3.7], "RPBE": [-3.3, -0.5, 1.4], "range": [3.3, 2.7, 2.3], "range_without_RPBE": [2.7, 2.2, 1.8]}}, "backward": {"rev-vdW-DF2_zero_point_change_to_the_top_eV": -0.01, "rev-vdW-DF2_prefactor_over_the_top_at_300_°C_per_s": "6.9e+12", "log10_rate_constant_per_s": {"rev-vdW-DF2": [5.3, 6.7, 7.6], "r²SCAN+rVV10": [4.3, 5.8, 6.9], "optB88-vdW": [5.4, 6.8, 7.7], "RPBE": [4.7, 6.1, 7.1], "range": [1.1, 1.0, 0.8], "range_without_RPBE": [1.1, 1.0, 0.8]}}}, "in_rev-vdW-DF2": {"apart": {"CH3OH*": "O to 1 Mo", "I*": "I to 3 Mo", "CH3O*": "O to 3 Mo", "HI*": "I to 1 Mo"}, "along_the_path": {"before": {"eV_against_the_top_on_the_structures_mesh": -1.19, "parting_O5–H6_Å": 0.99, "forming_H6–I7_Å": 2.38, "bonded": "O to 1 Mo; I to 3 Mo"}, "top": {"eV_against_the_top_on_the_structures_mesh": 0.0, "parting_O5–H6_Å": 2.01, "forming_H6–I7_Å": 1.66, "bonded": "O to 2 Mo; I to 1 Mo"}, "after": {"eV_against_the_top_on_the_structures_mesh": -0.44, "parting_O5–H6_Å": 5.02, "forming_H6–I7_Å": 1.73, "bonded": "O to 3 Mo; I to 1 Mo"}}, "at_the_top": {"bonds_to_the_slab_Å": {"O5–Mo(s)": [2.1, 2.2], "I7–Mo(s)": [2.88]}, "own_bonds_Å": {"C1–H2": 1.11, "C1–H3": 1.1, "C1–H4": 1.1, "C1–O5": 1.43, "H6–I7": 1.66}, "bader_charge_e": -0.6, "bader_charges_e": {"C1": 0.46, "H2": -0.01, "H3": 0.02, "H4": 0.02, "O5": -1.12, "H6": -0.01, "I7": 0.04}, "work_function_eV": {"the_layer_alone": 4.17, "with_it": 3.88}, "wavenumbers_cm-1": "392i 48 71 76 145 160 208 221 278 310 388 980 1115 1125 1402 1413 1436 1996 2886 2956 2998", "to_the_nearest_spectators_Å": ["H4–I(l) 2.90", "H3–I(l) 3.19", "I7–I(l) 3.75"], "structure_Å": "C1 0.00 0.00 2.91; H2 -0.47 -0.54 3.75; H3 0.02 1.08 3.13; H4 1.03 -0.37 2.80; O5 -0.76 -0.23 1.72; H6 -2.31 -0.47 2.98; I7 -3.70 -1.33 2.69; Mo(s) -0.26 -1.68 0.13; Mo(s) -1.15 0.83 -0.04; Mo(s) -3.05 -1.72 -0.09; I(l) 3.15 1.51 2.23; I(l) -0.38 4.13 2.30; I(l) -3.80 -5.06 2.28"}}, "doubts": ["Some of these results are doubtful; see the notes after them."], "notes_on_the_results": {"doubts": ["In rev-vdW-DF2 1 of 5 starts of HI* on the clean face didn't stay as they were. The lowest of those became H* + I*, 2.49 eV below the given state, which may be short-lived."]}, "run_times": ["a search for a fragment's layers with the learned potential PET-MAD (74 atoms): 528 s on 16 vCPUs (AMD EPYC).", "anneals by molecular dynamics, and relaxations with a learned potential, and not DFT (70 atoms): 91 s on one shared H100.", "relaxations with a learned potential, and not DFT (70 atoms): 1 s on one shared H100.", "rev-vdW-DF2 relaxation of a slab in our DFT code, 5 runs (70 atoms): 44 to 75 s each on 16 vCPUs (AMD EPYC).", "rev-vdW-DF2 single point on a slab in our DFT code, with a search for lower electronic states, 4 runs (70 to 77 atoms): 30 to 410 s each on 16 vCPUs (AMD EPYC, Intel Xeon).", "a search for a fragment's poses with the learned potential PET-MAD (70 atoms): 112 s on 16 vCPUs (AMD EPYC).", "a search for a step's saddles with the learned potential PET-MAD, 2 runs (71 to 77 atoms): 781 to 1,417 s each on 16 vCPUs (AMD EPYC, Intel Xeon).", "a search for a fragment's poses among spectators with the learned potential PET-MAD (76 atoms): 304 s on 16 vCPUs (Intel Xeon).", "rev-vdW-DF2 search for a saddle and its ends in our DFT code, with the learned potential PET-MAD choosing the steps (77 atoms): 882 s on 16 vCPUs (AMD EPYC).", "r²SCAN+rVV10 single point on a slab in our DFT code, with a search for lower electronic states, 2 runs (70 to 77 atoms): 299 to 316 s each on 16 vCPUs (AMD EPYC, Intel Xeon).", "optB88-vdW single point on a slab in our DFT code, with a search for lower electronic states, 2 runs (70 to 77 atoms): 79 to 159 s each on 16 vCPUs (Intel Xeon).", "RPBE single point on a slab in our DFT code, with a search for lower electronic states, 2 runs (70 to 77 atoms): 58 to 188 s each on 16 vCPUs (AMD EPYC, Intel Xeon).", "rev-vdW-DF2 force constants of an adsorbate by finite differences in our DFT code, 2 runs (77 atoms): 435 to 714 s each on 16 vCPUs (Intel Xeon)."]}